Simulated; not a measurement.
{"formula": "PuIrH3", "space_group": "P-1", "property": "magnetic ground state among collinear orders", "method": {"name": "r²SCAN", "program": "dft", "known_error": "On compounds of Ce, Yb and the actinides in our tests, it told rightly whether a magnet has a net moment or is an antiferromagnet in 29 of 41, and gave moments to 30 of 43 that have no magnetic order."}, "notes": ["The moments are spins alone, and a site's is that within a sphere whose radius is about 0.4 of its atom's shortest bond.", "A label such as Pu2 counts that element's sites, in the structure's order.", "The values with spin–orbit coupling rest on a further run, with no atom moved and the spins started along c. All the others leave it out. A small change in an actinide's spin doesn't show that the coupling matters little.", "A partly filled 5f shell has several states in r²SCAN, and a calculation can end in one that is up to 0.1 eV per atom above the lowest, with another gap and another ranking of the magnetic orders. An order of the 5f electrons can distort a crystal far more here than it really does: in our tests it strained a cubic one by 3.5%.", "The moments on plutonium are the spins alone, without the orbital moment, which opposes the spin and is usually as large or larger. The real moments on plutonium, and their order, may be quite different, or they may vanish. With five 5f electrons plutonium's real moment is about 1 μB at most, and with six it is zero, so a larger spin here doesn't mean a larger real moment.", "r²SCAN puts the filled 5f levels of plutonium too high and the empty ones too low, so the real gap may be much wider than r²SCAN's."], "caution": "Some of these results are doubtful; see the notes after them.", "structure": {"cell": {"a": 6.086, "b": 6.167, "c": 6.181, "alpha": 95.71, "beta": 103.17, "gamma": 103.34}, "sites": [["Pu", "2i", 0.2414, 0.0582, 0.3105], ["Pu", "2i", 0.2459, 0.5676, 0.8142], ["Ir", "2i", 0.3366, 0.583, 0.3335], ["Ir", "2i", 0.341, 0.0849, 0.836], ["H", "2i", 0.1295, 0.3988, 0.4111], ["H", "2i", 0.1298, 0.6614, 0.1527], ["H", "2i", 0.1335, 0.9056, 0.9145], ["H", "2i", 0.1344, 0.1614, 0.653], ["H", "2i", 0.3378, 0.3787, 0.1284], ["H", "2i", 0.3403, 0.7885, 0.5389]], "relaxed_in": "r²SCAN", "starting_structure": "a calculated one from the Alexandria database"}, "values": {"magnetic_order": "ferromagnetic", "kind_of_order_is_decided_in_this_method": false, "net_moment_μB_per_formula_unit": 5.0, "magnetisation_T": 1.07, "site_moments_μB": {"Pu2": 4.39, "Pu1": 4.39, "Ir2": -0.05}, "with_spin_orbit": {"sizes_of_spin_moments_μB": {"Pu": 4.2}, "net_spin_moment_μB_per_formula_unit": 4.85}, "without_it_on_the_same_k_points": {"sizes_of_spin_moments_μB": {"Pu": 4.4}, "net_spin_moment_μB_per_formula_unit": 5.0}}, "ground_state": {"method": "r²SCAN", "program": "dft", "energy_above_hull_meV_per_atom": 0}, "notes_on_the_results": {"notes": ["By their coarse meshes of k-points, the list's energies can be several meV off.", "The runs in the list of orders had another structure, spin state or filling of the orbitals than the ground state, so their energies don't measure the coupling of its spins.", "The crystal's relaxation began in space group Cmcm with 10 atoms in the primitive cell, and didn't keep that symmetry.", "The magnetic order is undecided, since the lowest states are too close to rank with confidence. One of them has opposed spins and no net moment, and the values are for another.", "This is the lowest state found from 16 collinear starts. The list's distances and energies, per Pu, are from rougher runs with fewer k-points, on one structure from earlier in the search, far from the final one. With the two compared states relaxed and with the full k-points, the best other state lies 0.1 meV per Pu higher. The gap depends on the order: in r²SCAN and on the same k-points, another state, with opposed spins and no net moment, has a gap that is 0.11 eV wider. The list leaves out further states, from −31 up.", "Parallel spins gain 125 meV per Pu by a distortion that changes the crystal's symmetry, to which an opposed order led, and the comparison allows for that. Much of that gain may come from another filling of the f orbitals, and not from the atoms' moves."]}}